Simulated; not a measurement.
{"formula": "In0.75Ga1.25O3", "space_group": "R-3c", "property": "random alloy", "of": {"alloy": "(In1-xGax)2O3", "x": 0.625}, "method": {"name": "r²SCAN on a special quasirandom cell of 120 atoms, at 0 K and without the entropy of mixing; the gap is HSE06's without spin–orbit coupling, self-consistent on one k-point, plus what a dense mesh adds in the end members, and with degenerate band edges averaged", "program": "The DFT code, and icet 4.0 for the arrangement", "known_error": "In our tests on 31 oxides and halides of Zn, Cd, Ga, In, Ge, Sn or Sb, HSE06's gap was nearly always narrower than the measured one, by 0.55 eV on average; in 15 alloys, mostly of tetrahedral semiconductors, its bowing was 0.2 eV off on average."}, "notes": ["The distances are means over each shared site's 6 nearest atoms.", "The formation energy is relative to tetragonal In, α-Ga and O₂ molecules.", "Coordinates of k are in the reciprocal axes of the conventional cell."], "values": {"band_gap_eV": 3.53, "band_gap_with_spin_orbit_eV": 3.53, "gap_type": "indirect", "valence_top_at": "near k = (0.17, 0.17, 0)", "conduction_bottom_at": "Γ", "least_direct_gap_eV": 3.8, "bowing_at_this_x_eV": 1.65, "end_members_gaps_in_this_structure_eV": {"In2O3": 2.74, "Ga2O3": 4.62}, "mixing_energy_meV_per_atom": 43.0, "interaction_parameter_eV_per_shared_site": 0.458, "formation_energy_eV_per_atom": -1.936, "density_g_per_cm3": 6.81, "volume_Å3_per_atom": 10.78, "volume_above_vegards_law_percent": 0.4, "mean_nearest_neighbour_distances_Å": {"In–O": 2.16, "Ga–O": 2.03}}, "structure": {"cell": {"a": 5.187, "c": 13.883}, "sites": [[{"In": 0.375, "Ga": 0.625}, "12c", 0, 0, 0.1429], ["O", "18e", 0.3013, 0, 0.25]], "relaxed_in": "r²SCAN", "starting_structure": "one between the relaxed In2O3 and Ga2O3, both begun in the structure of In2O3, which is a measured one from the Crystallography Open Database"}, "ground_state": {"method": "r²SCAN", "program": "dft", "energy_above_hull_meV_per_atom": 63}, "notes_on_the_results": {"notes": ["Among measured and predicted phases the hull is of InGaO3 (P6_3/mmc) and Ga2O3 (C2/m), and lies 20 meV per atom below the end members in this structure, from which the mixing energy is taken.", "The structure is the supercell's average, in In2O3's symmetry, and the atoms lie up to 0.26 Å from its sites. A learned potential took the relaxation's first steps, and DFT finished it."]}, "run_times": {"this_property": ["r²SCAN single point, 2 runs (10 atoms): 4 s (7×7×7 k-mesh) and 5 s (4×4×4 k-mesh, spin-polarised) on 4 vCPUs (AMD EPYC).", "r²SCAN relaxation (10 atoms, 4×4×4 k-mesh, 4 steps): 4 s on 4 vCPUs (AMD EPYC).", "r²SCAN single point with band energies, 3 runs (10 atoms, 4×4×4 k-mesh): from 4 s (bands at 21 k-points) to 7 s (bands at 19 k-points) on 4 vCPUs (AMD EPYC), summing to 16 s.", "The learned potential PET-MAD, first guess at the structure, which DFT may not use (10 atoms): 11 s on 4 vCPUs (Intel Xeon).", "r²SCAN single point, 4 runs (10 atoms): from 8 s (98 k-points, spin-polarised) to 10 s (96 k-points) on 4 vCPUs (Intel Xeon), summing to 34 s.", "r²SCAN relaxation (10 atoms, 98 k-points, 5 steps): 8 s on 4 vCPUs (Intel Xeon).", "r²SCAN relaxation (120 atoms, 2×2×2 k-mesh, 4 steps): 83 s on 16 vCPUs (Intel Xeon).", "r²SCAN single point with band energies, 4 runs (10 atoms): from 5 s (12 k-points, bands at 4 k-points) to 9 s (98 k-points, bands at 91 k-points) on 4 vCPUs (Intel Xeon), summing to 27 s.", "r²SCAN single point with band energies (120 atoms, 1 k-point, bands at 13 k-points): 72 s on 16 vCPUs (Intel Xeon).", "The learned potential PET-MAD, relaxations of the shaken end members, with the choice of their supercell (120 atoms): 34 s on 4 vCPUs (Intel Xeon).", "HSE06 single point with band energies, 4 runs (10 atoms, bands at 4 k-points): from 18 s (4×4×4 k-mesh) to 25 s (12 k-points) on 16 vCPUs (Intel Xeon), summing to 85 s.", "icet and the learned potential PET-MAD, search for a special quasirandom structure, and its relaxation to start DFT from (120 atoms): 59 s on 4 vCPUs (Intel Xeon).", "r²SCAN+SOC single point with band energies, 2 runs (10 atoms, 12 k-points, bands at 4 k-points): 9 to 12 s each on 4 vCPUs (Intel Xeon).", "HSE06 single point with unfolded bands (120 atoms, 1 k-point, bands at 4 k-points): 48 min on 16 vCPUs (Intel Xeon).", "Together these used 14 vCPU-hours.", "Its runs, timed or not, include those on its pure end members."]}}